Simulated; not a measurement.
{"formula": "C3H5AgOS2", "space_group": "P2_1/c", "property": "relaxed structure and formation energy", "method": {"name": "r²SCAN+rVV10", "program": "dft", "known_error": "On molecular and organic crystals with hydrogen in our tests, none with a Hubbard U, it put 14 formation energies 0.1 eV per atom below their measured enthalpies, and made volumes 5% too small, on average. Its competing phases and elements may have used any of our builds. Put on one zero, their energies agreed within 0.13 meV per atom in nine of ten, but about one magnetic run in fifty ended in another state."}, "notes": ["The hull is built from a list of measured and predicted phases of these elements, in the same method. Most of those were relaxed by a learned potential and then loosely by DFT, which in a few left the potential's cell as it was.", "In our tests the cohesive energies of 22 transition metals missed by 0.4 eV per atom on average, and a compound carries its elements' errors in proportion.", "The formation energy leaves out zero-point energy, which matters with so much hydrogen.", "An organic compound can lie far above the hull and still keep, since its bonds change only over high barriers.", "The groups are judged by their atoms' distances, and leave out bonds to metals.", "A label such as H1 counts that element's sites, in the structure's order.", "The formation energy is relative to fcc Ag, H₂ molecules, graphite, O₂ molecules and orthorhombic S₈.", "Our list of phases has no other structure of this formula, so none was compared.", "r²SCAN+rVV10 puts Cu's and Ag's filled d levels too high, so such a compound's gap is typically 0.6 to 1.1 eV too narrow, and can close."], "values": {"formation_energy_eV_per_atom": -0.203, "energy_above_hull_meV_per_atom": 168, "cohesive_energy_eV_per_atom": 4.12, "band_gap_eV": 2.0, "gap_is_direct": true, "least_direct_gap_eV": 2.0, "density_g_per_cm3": 2.7, "volume_Å3_per_atom": 11.74, "magnetic_order": "none", "covalent_groups_of_non_metals_per_formula_unit": {"C3H5OS2": 1}, "dimensions_of_bonding": 2, "is_polar": false, "nearest_neighbours_Å": {"H–C": 1.09, "C–O": 1.33, "C–S": 1.7, "Ag–S": 2.51}, "neighbours": {"Ag": "4 S at 2.51 to 2.79 Å and 1 Ag at 2.98 Å [AgS₄, with angles of 86 to 128°]", "H1, H2, H3, H4 and H5": "1 C at 1.09 Å", "C1": "1 O at 1.33 Å and 2 S at 1.70 and 1.71 Å", "C2": "2 H at 1.09 Å (108° apart), 1 O at 1.45 Å and 1 C at 1.51 Å (O–C–C 105°)", "C3": "3 H at 1.09 Å and 1 C at 1.51 Å", "O": "2 C at 1.33 and 1.45 Å (121° apart)", "S1 and S2": "1 C at 1.70 to 1.71 Å and 2 Ag at 2.51 to 2.79 Å"}, "lowest_mixture_of_other_formulas": [{"formula": "CH4", "space_group": "I-43m", "share_of_atoms": 0.312, "formation_energy_eV_per_atom": -0.258, "structure_is_from": "the Materials Project"}, {"formula": "AgS2", "space_group": "Pa-3", "share_of_atoms": 0.25, "formation_energy_eV_per_atom": -0.093, "structure_is_by_analogy": true}, {"formula": "H2O", "space_group": "R-3", "share_of_atoms": 0.25, "formation_energy_eV_per_atom": -1.067, "structure_is_from": "the Materials Project"}, {"formula": "C", "share_of_atoms": 0.188}], "energy_above_that_mixture_meV_per_atom": 168}, "measured": ["Measured at 100 K: a = 12.693 Å, b = 6.157 Å, c = 7.838 Å and β = 104.42° (Ara et al., Acta Crystallographica C, 2003; COD 2013532). The relaxed volume is 5.0% smaller. In the measured cell, the relaxed fractional coordinates put every atom but H within 0.23 Å of its measured place, and every H within 0.43 Å. A measured place of H is often rough, above all where it was found with X-rays, which hardly see H and put it too near the atom that it is bonded to.", "Measured: volume 12.36 Å³/atom (100 K, diffraction)."], "structure": {"cell": {"a": 12.277, "b": 6.184, "c": 7.672, "beta": 104.67}, "sites": [["Ag", "4e", 0.0821, 0.1237, 0.4255], ["H", "4e", 0.3173, 0.5167, 0.6404], ["H", "4e", 0.393, 0.0119, 0.9732], ["H", "4e", 0.4043, 0.6109, 0.2109], ["H", "4e", 0.4924, 0.6633, 0.0654], ["H", "4e", 0.507, 0.6817, 0.763], ["C", "4e", 0.1963, 0.6508, 0.3005], ["C", "4e", 0.3594, 0.6051, 0.5525], ["C", "4e", 0.4463, 0.7621, 0.6541], ["O", "4e", 0.2753, 0.7376, 0.433], ["S", "4e", 0.0971, 0.6665, 0.6943], ["S", "4e", 0.2014, 0.1131, 0.7432]], "relaxed_in": "r²SCAN+rVV10", "before_relaxation": {"source": "a measured one from the Crystallography Open Database", "space_group": "P2_1/c", "cell": {"a": 12.693, "b": 6.157, "c": 7.838, "beta": 104.42}, "sites": [["Ag", "4e", 0.0812, 0.1171, 0.4175], ["H", "4e", 0.3144, 0.5155, 0.6195], ["H", "4e", 0.3763, 0.009, 0.9646], ["H", "4e", 0.4017, 0.6469, 0.1998], ["H", "4e", 0.463, 0.6706, 0.0455], ["H", "4e", 0.4913, 0.6673, 0.7102], ["C", "4e", 0.1899, 0.649, 0.2896], ["C", "4e", 0.3462, 0.5964, 0.5352], ["C", "4e", 0.4331, 0.7499, 0.631], ["O", "4e", 0.2641, 0.7338, 0.4211], ["S", "4e", 0.0932, 0.6689, 0.6864], ["S", "4e", 0.195, 0.1153, 0.7288]]}}, "notes_on_the_results": {"notes": ["DFT reaches this structure both by itself and after a learned potential has taken the relaxation's first steps. No distortion of lower symmetry was looked for, except any that an order of spins or orbitals brings, so the crystal may be unstable against one.", "Its volume ends 5% smaller than in the measured structure from which it began. The calculation leaves out thermal and zero-point expansion.", "Through its 4 S, Ag shares corners with 4 Ag (Ag–S–Ag 103 to 114°). That count leaves out C and O.", "The strongest bonds, judged by their lengths, form layers, and the shortest contact between those is H–H at 2.10 Å. Between atoms other than H it is C–C at 3.53 Å.", "No moments survive from a start with parallel spins.", "The band gap is direct, at a point near k = (0.41, 0.04, −0.38). Here k is in the reciprocal axes of the conventional cell."]}, "run_times": {"relaxation_and_ground_state": ["The learned potential PET-MAD, first guess at the structure, which DFT may not use (48 atoms): 24 s on 4 vCPUs (AMD EPYC).", "r²SCAN+rVV10 single point, 2 runs (48 atoms, 18 k-points, spin-polarised): 13 to 16 s each on 16 vCPUs (AMD EPYC).", "r²SCAN+rVV10 relaxation, 4 runs (48 atoms): from 10 s (18 k-points, 2 steps) to 30 s (18 k-points, 13 steps) on 16 vCPUs (AMD EPYC), summing to 76 s.", "r²SCAN+rVV10 single point with band energies, 4 runs (48 atoms, 18 k-points): from 16 s (bands at 37 k-points) to 48 s (bands at 35 k-points) on 16 vCPUs, summing to 1.8 min.", "Together these used 58 vCPU-minutes."]}}